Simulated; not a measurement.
{"formula": "Sc2NbZn", "space_group": "P4/mmm", "property": "electric field gradients and quadrupole couplings", "method": {"name": "r²SCAN", "program": "dft", "known_error": "In our tests on 74 crystals, 83 quadrupole couplings of various elements lay typically 10% from the measured ones, and within 25% four times in five, though small ones can be far off."}, "notes": ["The gradients are for atoms at rest. Vzz is the tensor's principal value of largest size. A coupling is the size of eQVzz/h, for the isotope's tabulated quadrupole moment Q (Stone, IAEA, INDC(NDS)-0833, 2021)."], "caution": "Some of these results are doubtful; see the notes after them.", "structure": {"cell": {"a": 3.12, "c": 8.018}, "sites": [["Sc", "2g", 0, 0, 0.2664], ["Nb", "1c", 0.5, 0.5, 0], ["Zn", "1d", 0.5, 0.5, 0.5]], "relaxed_in": "r²SCAN", "starting_structure": "a calculated one from the Alexandria database"}, "values": {"sites": {"Sc": {"Vzz_1e21_V_per_m2": -0.95, "asymmetry": 0.0, "isotope": "45Sc", "quadrupole_coupling_size_MHz": 5.06, "highest_NQR_line_MHz": 1.09}, "Nb": {"Vzz_1e21_V_per_m2": 2.0, "asymmetry": 0.0, "Vzz_axis": "along c", "isotope": "93Nb", "quadrupole_coupling_size_MHz": 15.5, "highest_NQR_line_MHz": 2.58}, "Zn": {"Vzz_1e21_V_per_m2": -0.94, "asymmetry": 0.0, "isotope": "67Zn", "quadrupole_coupling_size_MHz": 2.77, "highest_NQR_line_MHz": 0.831}}}, "ground_state": {"method": "r²SCAN", "program": "dft", "energy_above_hull_meV_per_atom": 119, "magnetic_order": "none"}, "notes_on_the_results": {"notes": ["By Löwdin's projections, Nb's d orbitals hold 4.50 electrons, and dxy + dx²−y² − (dxz + dyz)/2 − dz² is −0.14, with z along the axis of Vzz. These counts move charge from anions to cations, so they compare only between sites with like neighbours, and to about 0.03 electron. A positive imbalance makes Vzz more positive, but uneven p orbitals, which aren't counted, often outweigh it.", "At Sc and Zn, a coarser mesh of k-points may change the gradient by up to a quarter, or by 0.04 × 10²¹ V/m² where it is small."]}, "run_times": {"this_property": ["r²SCAN single point with electric field gradients (4 atoms, 12,500 k-points): 20 s on 16 vCPUs (Intel Xeon).", "r²SCAN single point with electric field gradients (4 atoms, 4,732 k-points): 32 s on 4 vCPUs (Intel Xeon).", "r²SCAN single point (4 atoms, 2,700 k-points): 28 s on 4 vCPUs (Intel Xeon).", "Together these used 9.3 vCPU-minutes."]}}